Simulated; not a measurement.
{"formula": "Ge2ON2", "space_group": "Cmc2_1", "property": "spin–orbit splittings at the band edges", "method": {"name": "r²SCAN with spin–orbit coupling", "program": "our DFT code", "known_error": "In our tests on 11 semiconductors with no atom heavier than tellurium, r²SCAN's split-off energies were typically 5% under the measured ones (in Carrier and Wei, arXiv:cond-mat/0403409), while its gaps are usually too narrow, and its spin splittings have had only one test against measurement (Sakano et al., arXiv:1205.3005)."}, "notes": ["The bands, and so the gap, were made self-consistent with spin–orbit coupling, with no atom moved.", "Coordinates of k are in the reciprocal axes of the conventional cell.", "The remaining notes are on the crystal's structure and ground state.", "The gap in r²SCAN is typically 20 to 30% too narrow, by our tests."], "caution": "The crystal's structure or ground state is in some doubt; see the notes after the results.", "structure": {"cell": {"a": 9.33, "b": 5.775, "c": 5.124}, "sites": [["Ge", "8b", 0.1751, 0.1542, 0], ["O", "4a", 0, 0.2404, 0.0817], ["N", "8b", 0.2083, 0.1283, 0.6508]], "relaxed_in": "r²SCAN", "starting_structure": "a measured one from the Crystallography Open Database"}, "values": {"r²SCAN_gap_without_the_coupling_eV": 3.39, "r²SCAN_gap_with_the_coupling_eV": 3.39, "valence_top_at": "near k = (1, 0.08, 0)", "conduction_bottom_at": "Γ", "valence_spin_splitting_meV": 6, "conduction_spin_splitting_meV": 0, "conduction_spin_splitting_coefficient_α_eV_Å": "under 0.05"}, "ground_state": {"method": "r²SCAN", "program": "our DFT code", "energy_above_hull_meV_per_atom": 4, "magnetic_order": "none"}, "notes_on_the_results": {"notes": ["Without the coupling, neither edge is a threefold level that lies clear of the other bands, so no split-off energy is given.", "Spins at the valence edge: the band's two branches lie 5.6 meV apart. The edge lies 0.091 Å⁻¹ from the zone-boundary point k = (1, 0, 0), where time reversal makes them meet, and 21 meV higher than the band there. That is more than the splitting, so the edge has been moved by something else, and no Rashba coefficient describes it. Close to that point the band's branches part by 2αk, with α of 0.10 eV Å along [0 1 0] and next to nothing across it, which doesn't count as the edge's.", "Spins at the conduction edge: the band's two branches lie within 1 meV of each other. Near Γ they have no splitting that is linear in k, or one with a coefficient under 0.05 eV Å.", "The remaining notes are on the crystal's structure and ground state.", "Only estimates put some other structures of this formula higher, so one may still be lower. They rest partly on a stored DFT result in VASP's r²SCAN, shifted by a fit to the scale of our DFT code's r²SCAN, and partly on structures that a learned potential relaxed, and DFT didn't."]}, "run_times": {"this_property": ["Our DFT code, r²SCAN+SOC single point with band energies (10 atoms, 72 k-points, with a search for the band edges): 45 s on 16 vCPUs (AMD EPYC)."]}}